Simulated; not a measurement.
{"formula": "Ba2NiPt6P", "space_group": "R-3m", "property": "relaxed structure and formation energy", "method": {"name": "r²SCAN", "program": "our DFT code", "known_error": "On magnetic metals in our tests, it missed measured formation enthalpies by 0.08 eV per atom and volumes by 2% on average. Its competing phases and elements may have used any of our builds. Put on one zero, their energies agreed within 0.13 meV per atom in nine of ten, but about one magnetic run in fifty ended in another state."}, "notes": ["A learned potential took the relaxation's first steps, and DFT finished it. No distortion of lower symmetry was looked for, except any that an order of spins or orbitals brings, so the crystal may be unstable against one.", "The values with spin–orbit coupling rest on a further run, with no atom moved and the spins started along c. All the others leave it out. In our tests on six compounds, our DFT code and VASP differed by 0.01 eV per atom on average in the coupling's effect on the formation energy.", "The hull is built from a list of measured and predicted phases of these elements, in the same method. Most of those were relaxed by a learned potential and then loosely by DFT, which in a few left the potential's cell as it was.", "In our tests the cohesive energies of 22 transition metals missed by 0.4 eV per atom on average, and a compound carries its elements' errors in proportion.", "The states at the Fermi level are averaged over about 0.1 eV.", "Our list of phases has no other structure of this formula, so none was compared.", "r²SCAN can give a metal moments that are too large, or that the real one lacks, and can choose the wrong order."], "values": {"formation_energy_eV_per_atom": -0.705, "energy_above_hull_meV_per_atom": 51, "cohesive_energy_eV_per_atom": 5.32, "band_gap_eV": 0.0, "states_at_fermi_level_per_eV_per_atom": 0.44, "unenhanced_sommerfeld_coefficient_mJ_per_K2_per_mol_of_atoms": 1.03, "density_g_per_cm3": 12.31, "volume_Å3_per_atom": 20.7, "magnetic_order": "ferromagnetic", "kind_of_order_is_decided_in_this_method": true, "net_moment_μB_per_formula_unit": 1.0, "formation_energy_with_spin_orbit_eV_per_atom": -0.669, "band_gap_with_spin_orbit_eV": 0.0, "states_at_fermi_level_with_spin_orbit_per_eV_per_atom": 0.45, "dimensions_of_bonding": 3, "is_polar": false, "nearest_neighbours_Å": {"Pt–P": 2.35, "Ni–Pt": 2.54, "Ba–Pt": 3.37}, "neighbours": {"Ba": "12 Pt (3 at 3.37, 3 at 3.49 and 6 at 3.52 Å), 1 P at 3.54 Å, 3 Ni at 3.80 Å and 3 Ba at 3.98 Å", "Ni": "6 Pt at 2.54 Å and 6 Ba at 3.80 Å [icosahedron]", "Pt": "1 P at 2.35 Å, 1 Ni at 2.54 Å, 4 Pt (2 at 2.65 and 2 at 2.76 Å) and 4 Ba (1 at 3.37, 1 at 3.49 and 2 at 3.52 Å)", "P": "6 Pt at 2.35 Å and 2 Ba at 3.54 Å [PPt₆Ba₂ cube]"}, "lowest_mixture_of_other_formulas": [{"formula": "Ba2Pt8P", "space_group": "Amm2", "share_of_atoms": 0.587, "formation_energy_eV_per_atom": -0.745, "structure_is_by_analogy": true}, {"formula": "BaPt2", "space_group": "Fd-3m", "share_of_atoms": 0.252, "formation_energy_eV_per_atom": -0.863, "structure_is_from": "the Materials Project"}, {"formula": "BaNi9P5", "space_group": "P6_3/mmc", "share_of_atoms": 0.14, "formation_energy_eV_per_atom": -0.716, "structure_is_from": "the Materials Project"}, {"formula": "Ni3Pt", "space_group": "Pm-3m", "share_of_atoms": 0.021, "formation_energy_eV_per_atom": -0.09, "structure_is_from": "the Materials Project"}], "energy_above_that_mixture_meV_per_atom": 51}, "structure": {"cell": {"a": 6.467, "c": 17.145}, "sites": [["Ba", "6c", 0, 0, 0.2933], ["Ni", "3a", 0, 0, 0], ["Pt", "18h", 0.1367, 0.8633, 0.1181], ["P", "3b", 0, 0, 0.5]], "relaxed_in": "r²SCAN", "before_relaxation": {"source": "a calculated one from the Alexandria database", "space_group": "R-3m", "cell": {"a": 6.522, "c": 17.294}, "sites": [["Ba", "6c", 0, 0, 0.293], ["Ni", "3a", 0, 0, 0], ["Pt", "18h", 0.1369, 0.8631, 0.118], ["P", "3b", 0, 0, 0.5]]}}, "notes_on_the_results": {"notes": ["The formation energy is relative to bcc Ba, ferromagnetic fcc Ni, fcc Pt and black P (measured enthalpies usually start from red P or else from white P, which lies higher)."]}, "run_times": {"relaxation_and_ground_state": ["The learned potential PET-OMat, first guess at the structure, which DFT may not use (10 atoms): 9 s on 4 vCPUs (Intel Xeon).", "Our DFT code, r²SCAN single point, 5 runs (10 atoms): from 10 s (196 k-points, light settings) to 24 s (256 k-points, spin-polarised, light settings) on 4 vCPUs (AMD EPYC), summing to 89 s.", "Our DFT code, r²SCAN single point, 8 runs (spin-polarised): from 13 s (20 atoms, 98 k-points, light settings) to 2.1 min (40 atoms, 128 k-points) on 16 vCPUs (AMD EPYC), summing to 6.2 min.", "Our DFT code, r²SCAN relaxation, 2 runs (spin-polarised): 17 s (10 atoms, 6×6×6 k-mesh, 5 steps) and 3.1 min (20 atoms, 256 k-points, 4 steps) on 16 vCPUs.", "Our DFT code, r²SCAN single point with band energies (10 atoms, 8×8×8 k-mesh, bands at 116 k-points, spin-polarised): 29 s on 16 vCPUs (AMD EPYC).", "Our DFT code, r²SCAN single point with density of states (10 atoms, 108 k-points, 864-point k-mesh for the density of states, spin-polarised): 11 s on 16 vCPUs (AMD EPYC).", "Our DFT code, r²SCAN+SOC single point with density of states (10 atoms, 108 k-points, 864-point k-mesh for the density of states): 39 s on 16 vCPUs (Intel Xeon).", "Together these used 3.0 vCPU-hours."]}}